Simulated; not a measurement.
{"property": "core-level binding energies and their shifts (XPS)", "surface": "bare Si(100), with buckled dimers (p(2×2))", "species": "GaCl3 (gallium trichloride), adsorbed whole. Its Ga is bonded to 1 Si of the surface; 2 of its Cl are each bonded to 1 Si of the surface.", "structure_from": "r²SCAN+rVV10 in our DFT code relaxed it, after a search with a learned potential. It's the lowest structure found in which the adsorbate stays whole, but the search also met a lower product of a reaction. In that functional it lies at -2.61 eV from the clean slab and the free adsorbate.", "series": ["Core levels after adsorption of compounds of Ga on bare Si(100), with buckled dimers (p(2×2)), changing the ligands", "Core levels after adsorption of the compounds MCl3 on bare Si(100), with buckled dimers (p(2×2)), changing the central atom M", "Core levels after adsorption of GaCl3 on Si(100), changing how the surface is ended"], "slab": "The slab was cut from the bulk crystal, with 7 atomic layers and an H-capped back. The lowest 2 layers and their H are held. Here its cell has 56 Si, 16 H, Ga and 3 Cl in all, on 1.18 nm², which makes 0.85 of the added species per nm². The p(2×2) buckling stands in for the real face's closely related c(4×2).", "definition": "A binding energy is the energy that takes one electron out of that atom's core shell, with the other electrons relaxed and the nuclei held, as in the main line of an X-ray photoelectron spectrum (XPS). It counts from the clean face's vacuum level, with the substrate's own lines held where they are on the clean face, as spectra are aligned in practice. A measured spectrum counts from the sample's Fermi level, and so lies several eV lower, so it's the distances between the lines here, the substrate's included, that compare with one. A shift is this line less the other, so that a positive one is a higher binding energy. Its initial-state part is the change in the depth of the shell's Kohn–Sham level without a hole, and its final-state part is the rest, which is negative where the hole is better screened. Satellites, multiplets and vibrations are left out.", "method": "Plane-wave PAW DFT in VASP 6.6.1, in r²SCAN, HSE06 and PBEsol, all on that one structure, with a cutoff of 450 eV, real-space projectors, Gaussian smearing of 0.05 eV, a shifted 2×2 mesh, and the Coulomb kernel cut off across the vacuum. The PAW files are Si_GW, H, Ga_d and Cl_GW. Each energy is the difference of two self-consistent total energies, with and without the hole (ΔSCF). The hole is spherical and has no spin, and the rest of the core is frozen. The runs have no spin. The electron leaves the slab. Our own classical correction turns the thin slab, with a hole in every cell, into a thick solid with one hole. It treats the hole as a charge in a layered dielectric (after Komsa and Pasquarello, Phys. Rev. Lett. 110, 095505, 2013), whose permittivity is the slab's own answer to a field in r²SCAN. With a hole the bands' fillings are held, with few or no empty bands, so VASP's warnings of too few bands and of their order are expected. The energy is minimised until a step gains under 3 meV, or for at most 16 steps (twice, if those still gain over 30), in PBEsol from the ground state's orbitals, and then in each other functional from the last one's. That aims at the state which grows out of the ground state, though where the hole pulls an empty level down, electrons can drift into it. HSE06 took one point of that mesh, plus r²SCAN's change from there to the whole mesh. Charges are Bader's, from critic2, and count the hole's own. They're only a rough guide to a shift, since a hole makes its atom's basin swell, and the border between two atoms of one element moves easily. So a species' gain of Bader electrons overstates what the hole draws from the slab, most of all where its atom is bonded to the surface. A bond here is a distance within about 0.4 Å of the sum of two covalent radii.", "scale": "The calculation gives only differences, so each functional is made to match one measured line of each element, which no shift depends on: Ga 2p3/2 at 1116.4 eV from the Fermi level in gallium (as given by the X-Ray Data Booklet), with HSE06 made to match r²SCAN on GaMe3 gas instead; Cl 2p3/2 at 207.39 eV in HCl gas (as given by Beach, 1985); Si 2p3/2 at 107.1 eV in SiH4 gas (our estimate from the 107.3 eV that Ozaki et al., 2016 give for Si 2p, which we take for the doublet's centre). ", "known_errors": "Our lab check was on bare and ended faces of Si, Ge, diamond and SiC, small organic molecules on Si and Ge, and bare III–V faces. r²SCAN missed 31 measured shifts between two lines of one element in one sample by 0.12 eV on average, or 25% of their mean size (HSE06 by 0.12 eV and PBEsol by 0.14 eV), and by 0.6 at most, and had the right sign in 24 of the 25 of 0.2 eV or more. It missed 6 distances between lines of unlike elements by 0.17 eV on average, or 0.06% (HSE06 by 0.16 eV and PBEsol by 0.24 eV), and by 0.3 at most. In a change of those from one species or surface to another it missed by 0.23 eV, or 25% of the changes' mean size. That met our own marks. It had no case like this one, with such a species on this sort of substrate, so these values' errors may be larger. The scale of Ga is set in a metallic crystal, and carries over to other materials less well. On such scales r²SCAN's binding energies of gases were off from measurements by -0.1 to +0.1 eV for Sn, -1.2 to -0.3 eV for Ti, -1.1 to -0.3 eV for Cr, +0.3 to +0.4 eV for Fe and +0.2 to +0.9 eV for Co (at most 0.3%), and no other element was tested. A distance between such a line and another element's has that error too, and shifts between like compounds should be surer. On the molecules by which we chose the PAW files, r²SCAN's shifts differed on average from those of all-electron PySCF, whose whole core relaxes, by 0.04 eV for Ga (2%; 4 molecules; 0.29 eV in the final-state part alone), 0.09 eV for Cl (3%; 7 molecules; 0.03 eV in the final-state part alone) and 0.18 eV for Si (7%; 6 molecules; 0.11 eV in the final-state part alone). In tests on a few insulators and semiconductors, a line moved by 0.03 eV on average and 0.16 at most with the holes twice as far apart, at the same coverage (21 holes, in PBEsol); by 0.03 eV on average and 0.10 at most with a thicker slab (9 holes, in PBEsol); by 0.01 eV on average and 0.08 at most with a finer k-mesh (15 holes, in PBEsol); by 0.03 eV on average and 0.13 at most with a cutoff of 600 eV and exact projectors (9 holes, in r²SCAN). No shift of a surface species from a free molecule was checked against measurements, and such a one also has the error of the face's vacuum level. The lines are for this coverage, and include the field of the species in the other cells. In three PBEsol tests outside metals, a quarter of the coverage moved a line by 0.14 to 0.37 eV, or 14 to 27% of the species' change to the vacuum level. A line also depends on its structure: bonds 0.02 Å shorter moved one molecule's Hf 4f by 0.22 eV.", "doubts_on_the_structure": ["It counts as whole, but has 2 Ga–Cl bonds stretched by over 18%, and so has gone part of the way to a reaction."], "substrate": {"about": "Its own lines are of a hole on one atom near the clean slab's middle, which is only 4 Å under its outermost atoms, moved by their initial-state shifts to the mean of that element's atoms there.", "binding_energy_eV": {"Si 2p3/2": {"r²SCAN": 104.24, "HSE06": 104.29, "PBEsol": 104.34}}, "standard_deviation_of_those_atoms'_levels_in_r²SCAN_eV": {"Si": 0.17}, "electronic_permittivity_in_the_slab's_middle_in_r²SCAN": 12.9, "change_of_the_vacuum_level_from_the_clean_face's_in_r²SCAN_eV": 0.23}, "lines": [{"line": "Ga 2p3/2", "atom": "Ga1", "which_is": "Ga in GaCl3, bonded to 3 Cl, and to Si of the surface", "atoms_like_it_with_itself": 1, "bond_lengths_ang": {"Cl": [2.12, 2.51, 2.59], "surface Si": [2.4]}, "height_over_the_clean_face's_outermost_heavy_atom_ang": 1.6, "doubt": "Its energy was slow to settle, probably as electrons drifted into a level that the hole pulls down. So every functional's value may include some or all of that transfer, and a measured line may be split, or lie higher. ", "binding_energy_eV": {"r²SCAN": 1123.39, "HSE06": 1123.55, "PBEsol": 1123.05}, "in_r²SCAN": {"bader_charge_without_and_with_the_hole_e": [0.98, 1.0], "species'_gain_of_bader_electrons_with_the_hole": 0.7, "correction_for_the_hole's_images_already_included_eV": 2.6}}, {"line": "Cl 2p3/2", "atom": "Cl2", "which_is": "Cl in GaCl3, bonded to Ga, and to Si of the surface", "atoms_like_it_with_itself": 2, "bond_lengths_ang": {"Ga": [2.59], "surface Si": [2.27]}, "height_over_the_clean_face's_outermost_heavy_atom_ang": 1.4, "binding_energy_eV": {"r²SCAN": 204.27, "HSE06": 204.23, "PBEsol": 204.16}, "in_r²SCAN": {"bader_charge_without_and_with_the_hole_e": [-0.7, -0.04], "species'_gain_of_bader_electrons_with_the_hole": 0.33, "range_of_the_like_atoms'_initial-state_shifts_from_this_one_eV": [0.0, 0.3], "correction_for_the_hole's_images_already_included_eV": 2.58}}, {"line": "Cl 2p3/2", "atom": "Cl3", "which_is": "Cl in GaCl3, bonded to Ga", "atoms_like_it_with_itself": 1, "bond_lengths_ang": {"Ga": [2.12]}, "height_over_the_clean_face's_outermost_heavy_atom_ang": 3.7, "binding_energy_eV": {"r²SCAN": 204.09, "HSE06": 204.11, "PBEsol": 204.0}, "in_r²SCAN": {"bader_charge_without_and_with_the_hole_e": [-0.53, 0.12], "species'_gain_of_bader_electrons_with_the_hole": 0.45, "correction_for_the_hole's_images_already_included_eV": 2.98}}, {"line": "Si 2p3/2", "atom": "Si4", "which_is": "surface Si bonded to 3 Si, and to Cl of the species", "atoms_like_it_with_itself": 2, "bond_lengths_ang": {"Si": [2.34, 2.35, 2.49], "species Cl": [2.27]}, "height_over_the_clean_face's_outermost_heavy_atom_ang": -0.4, "binding_energy_eV": {"r²SCAN": 104.94, "HSE06": 105.03, "PBEsol": 104.97}, "shifts": [{"from": "the substrate's own line", "eV": {"r²SCAN": 0.69, "HSE06": 0.73, "PBEsol": 0.63}, "initial-state_part_in_r²SCAN_eV": 0.64, "final-state_part_in_r²SCAN_eV": 0.05}], "in_r²SCAN": {"bader_charge_without_and_with_the_hole_e": [0.24, -0.66], "range_of_the_like_atoms'_initial-state_shifts_from_this_one_eV": [0.0, 0.13], "correction_for_the_hole's_images_already_included_eV": 2.38}}, {"line": "Si 2p3/2", "atom": "Si5", "which_is": "surface Si bonded to 3 Si, and to Ga of the species", "atoms_like_it_with_itself": 1, "bond_lengths_ang": {"Si": [2.34, 2.34, 2.41], "species Ga": [2.4]}, "height_over_the_clean_face's_outermost_heavy_atom_ang": -0.4, "binding_energy_eV": {"r²SCAN": 104.79, "HSE06": 104.89, "PBEsol": 104.83}, "shifts": [{"from": "the substrate's own line", "eV": {"r²SCAN": 0.54, "HSE06": 0.6, "PBEsol": 0.49}, "initial-state_part_in_r²SCAN_eV": 0.57, "final-state_part_in_r²SCAN_eV": -0.03}], "in_r²SCAN": {"bader_charge_without_and_with_the_hole_e": [-0.04, -1.23], "correction_for_the_hole's_images_already_included_eV": 2.42}}], "agreement_of_the_functionals": {"shifts_whose_sign_they_agree_on": 2, "shifts_whose_sign_they_disagree_on": 0, "their_mean_span": "0.11 eV, or 17% of the shifts' mean size"}, "clean_face's_top_atoms'_binding_energies_in_r²SCAN_eV": ["Si bonded to 3 Si, 0.0 Å deep: 103.74", "Si bonded to 4 Si, 1.5 Å deep: 104.27", "Si bonded to 3 Si, 0.7 Å deep: 104.46"], "structure": {"about": "In Å, with z along the outward normal. The atoms with lines are numbered, and the rest of the species and the slab's nearest atoms follow.", "cell_ang": [[10.872, 0.0, 0.0], [0.0, 10.872, 0.0], [0.0, 0.0, 23.0]], "atoms": ["Ga1 0.00 0.00 0.00", "Cl2 -1.41 2.17 -0.18", "Cl3 0.17 0.16 2.11", "Si4 -2.28 3.27 -1.96", "Si5 1.33 -0.35 -1.97", "Cl -1.59 -1.94 -0.10", "Si -1.17 -3.13 -1.98", "Si -0.37 -1.33 -3.25", "Si 2.32 1.45 -3.08", "Si -3.30 1.47 -3.07", "Si -0.47 4.33 -3.01", "Si 3.01 -2.06 -2.21", "Si -3.95 5.03 -1.42", "Si -4.52 2.83 -4.53", "Si -1.80 5.55 -4.50", "Si 3.61 0.08 -4.55", "Si 0.99 -2.64 -4.60"]}, "run_times": ["the ground state of a slab in VASP, in PBEsol and then r²SCAN, with its answer to a field (76 atoms): 509 s on 16 vCPUs (AMD EPYC).", "the ground state of a slab in VASP, in PBEsol and then r²SCAN and then HSE06 (76 atoms): 697 s on 16 vCPUs (Intel Xeon).", "a core hole of a slab in VASP, in PBEsol and then r²SCAN, 5 runs (76 atoms): 208 to 261 s each on 16 vCPUs (AMD EPYC).", "a core hole of a slab in VASP, in PBEsol and then r²SCAN and then HSE06, 5 runs (76 atoms): 294 to 425 s each on 16 vCPUs (AMD EPYC, Intel Xeon)."]}